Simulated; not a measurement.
{"formula": "CsLiN2H4S2O6", "space_group": "P-1", "property": "Bader charges", "method": {"name": "r²SCAN, with Bader's analysis of the density", "program": "our DFT code", "known_error": "In our tests on over 100 crystals, our DFT code's and VASP's mean charges of an element differed by 0.01 e in the median, and by about 0.3 e at most, in perchlorates, where our DFT code's match a calculation with all the electrons."}, "notes": ["A Bader charge is not an oxidation state: in a salt it's usually smaller, and in an alloy it also counts how the atoms share the space.", "Our own script averages the atoms' charges, and gives any maximum of the density on a bond between two like atoms of a non-metal or metalloid to those atoms.", "The remaining notes are on the crystal's structure and ground state.", "The gap in r²SCAN is typically 20 to 30% too narrow, by our tests."], "structure": {"cell": {"a": 5.524, "b": 7.889, "c": 9.917, "alpha": 75.34, "beta": 76.34, "gamma": 87.4}, "sites": [["Cs", "2i", 0.1919, 0.2514, 0.0885], ["Li", "2i", 0.3537, 0.1123, 0.7092], ["N", "2i", 0.1352, 0.605, 0.3489], ["N", "2i", 0.1507, 0.8444, 0.5512], ["H", "2i", 0.0224, 0.4655, 0.6391], ["H", "2i", 0.1099, 0.7731, 0.4857], ["H", "2i", 0.1926, 0.9708, 0.4945], ["H", "2i", 0.2827, 0.5244, 0.3606], ["S", "2i", 0.1976, 0.7429, 0.1882], ["S", "2i", 0.3941, 0.7595, 0.6127], ["O", "2i", 0.0237, 0.1481, 0.8138], ["O", "2i", 0.2439, 0.6482, 0.0764], ["O", "2i", 0.3234, 0.5784, 0.6866], ["O", "2i", 0.3858, 0.2271, 0.507], ["O", "2i", 0.4173, 0.8417, 0.1849], ["O", "2i", 0.4265, 0.867, 0.708]], "relaxed_in": "r²SCAN", "starting_structure": "a measured one from the Crystallography Open Database"}, "values": {"mean_charges_e": {"Cs": 0.92, "Li": 0.91, "N": -1.38, "H": 0.45, "S": 3.89, "O": -1.45}, "mean_basin_volumes_Å3": {"Cs": 37.1, "Li": 3.1, "N": 15.7, "H": 3.1, "S": 3.9, "O": 18.3}}, "ground_state": {"method": "r²SCAN", "program": "our DFT code", "energy_above_hull_meV_per_atom": 73, "magnetic_order": "none"}, "run_times": {"this_property": ["Our DFT code, r²SCAN single point with Bader charges (32 atoms, 96 k-points): 19 s on 16 vCPUs (AMD EPYC)."]}}